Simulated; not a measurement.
{"formula": "ThTi2O6", "space_group": "C2/c", "property": "band gap under pressure", "method": {"name": "r²SCAN, from cells of slightly less and more volume with the shape and atoms relaxed, at 0 K", "program": "dft", "known_error": "In our tests of r²SCAN on nine mostly stiff crystals without moments, the gap's dE/d ln V was on average 1.0 eV from the measured one and its dE/dP 7 meV per GPa, though a soft crystal's error per GPa can be many times that."}, "notes": ["The slopes leave out spin–orbit coupling, which can change them.", "The remaining notes are on the crystal's structure and ground state.", "In a wide-gap oxide of Ti, V, Nb, Ta, Mo or W, the gap in r²SCAN is typically 0 to 15% below the measured edge of absorption, by our tests."], "values": {"gap_slope_with_pressure_meV_per_GPa": 9.4, "gap_slope_with_log_volume_eV": -1.58, "least_direct_gap_slope_with_log_volume_eV": -1.1, "hydrostatic_bulk_modulus_GPa": 168}, "structure": {"cell": {"a": 10.824, "b": 8.594, "c": 5.199, "beta": 115.1}, "sites": [["Th", "4e", 0, 0.1904, 0.25], ["Ti", "8f", 0.2308, 0.4182, 0.9409], ["O", "8f", 0.1369, 0.0413, 0.6524], ["O", "8f", 0.1406, 0.2577, 0.0317], ["O", "8f", 0.1395, 0.411, 0.5326]], "relaxed_in": "r²SCAN", "starting_structure": "a measured one from the Crystallography Open Database"}, "ground_state": {"method": "r²SCAN", "program": "dft", "energy_above_hull_meV_per_atom": 2, "band_gap_eV": 3.66, "band_gap_with_spin_orbit_eV": 3.64, "magnetic_order": "none"}, "notes_on_the_results": {"notes": ["With 2% less and more volume (steps of 0.02 in ln V), and the shape and atoms relaxed, the pressure changes by +3.55 and −3.19 GPa, which is a bulk modulus of 168 GPa. Each 1% of volume changes a by 0.44%, b by 0.31% and c by 0.15%, and the angles too.", "The r²SCAN gap changes by +31 meV when squeezed and by −32 meV when stretched, so dE/d ln V is −1.58 eV and dE/dP is 9.4 meV per GPa.", "The least direct gap changes by +22 meV when squeezed and by −22 meV when stretched, so its dE/d ln V is −1.10 eV and its dE/dP is 6.5 meV per GPa."]}, "run_times": {"this_property": ["r²SCAN relaxation in a fixed cell, 9 runs (18 atoms, 180 k-points): from 21 s (4 steps) to 37 s (6 steps) on 16 vCPUs, summing to 4.6 min.", "r²SCAN single point with band energies, 3 runs (18 atoms, 45 k-points, bands at 55 k-points): 9 to 10 s each on 16 vCPUs (AMD EPYC), summing to 28 s.", "Together these used 81 vCPU-minutes."]}}